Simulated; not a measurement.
{"formula": "KMnF6", "space_group": "P-1", "property": "refractive index and optical absorption", "method": {"name": "r²SCAN+U by independent particles, moved to HSE06's gap, without excitons, local fields, phonons or spin–orbit coupling", "program": "dft", "known_error": "We have no test on magnets, and in our tests on 54 other crystals with direct gaps over 1.2 eV, it missed the refractive index measured below the gap by 3% on average."}, "notes": ["HSE06 can hold up moments and open a false gap in a compound that is really a metal, as many with one d electron or a mixed valence are.", "The onsets share the error of HSE06's gap. In our tests on 44 magnetic insulators of 3d metals, HSE06 missed the measured gap, mostly an edge of absorption, by 0.7 eV on average, and was usually too wide.", "Coordinates of k are in the reciprocal axes of the conventional cell.", "The remaining notes are on the crystal's structure and ground state.", "In our tests on five chlorides and bromides, the gap in r²SCAN with a U was up to 1.5 eV too narrow. We have tested no fluoride, whose gap may be several eV too narrow.", "r²SCAN+U can choose the wrong magnetic order, or give one to a crystal that really has none.", "With a U, an order of the d orbitals can distort a crystal far more than it really does."], "caution": "Some of these results are doubtful; see the notes after them.", "structure": {"cell": {"a": 4.747, "b": 4.813, "c": 4.879, "alpha": 98.17, "beta": 97.23, "gamma": 97.53}, "sites": [["K", "1a", 0, 0, 0], ["Mn", "1h", 0.5, 0.5, 0.5], ["F", "2i", 0.1932, 0.575, 0.2951], ["F", "2i", 0.2901, 0.2008, 0.5783], ["F", "2i", 0.422, 0.7136, 0.7998]], "relaxed_in": "r²SCAN+U (U = 1.7 eV on Mn)", "starting_structure": "a calculated one, made by putting other elements into a structure from the Materials Project or the Crystallography Open Database and relaxing it with the learned potential PET-OMat"}, "values": {"refractive_index_at_long_wavelengths": 1.93, "electronic_permittivity": 3.74, "refractive_index_at_589_nm": 2.7, "refractive_index_at_589_nm_by_polarisation": {"at 25° from c": 2.17, "at 12° from b": 2.86, "at 15° from a": 3.06}, "birefringence_at_long_wavelengths": 0.274, "birefringence_at_589_nm": 0.89, "abbe_number": null, "onset_of_direct_absorption_at_1_per_μm_eV": 1.94, "onset_above_band_gap_eV": 0.06, "onset_of_direct_absorption_at_10_per_μm_eV": 2.02, "direct_absorption_at_589_nm_per_μm": 15, "efficiency_of_an_ideal_solar_cell_0.5_μm_thick_by_direct_absorption_percent": 22.9}, "ground_state": {"method": "r²SCAN+U", "program": "dft", "energy_above_hull_meV_per_atom": 50, "magnetic_order": "ferromagnetic"}, "notes_on_the_results": {"notes": ["Every transition is moved up by 1.72 eV, which makes the least direct gap 1.94 eV, as in HSE06. The band gap in HSE06 is 1.88 eV, and without phonons nothing is absorbed between the two.", "The transition across r²SCAN+U's least direct gap, at the zone-boundary point k = (0, 0, 0.5), is forbidden or nearly so: its Kane energy 2|p|²/m is under 0.01 eV. No transition at that point up to 3.0 eV higher has a mean Kane energy of 1 eV. But absorption is strong just above that gap, so the transition across the least direct gap doesn't describe the edge.", "Some polarisation reaches 1 per μm at 1.94 eV, and at 2.04 eV all of them do, a spread of 0.10 eV. The first polarisation lies at 21° from b and the last at 27° from c, 89° apart.", "Up to 9 eV, the mean ε₂, smoothed by 0.1 eV, has peaks of 4.2 at 2.2 eV, 0.65 at 4.8 eV, 3.9 at 6.7 eV and 6.0 at 8.2 eV.", "Light of 589 nm lies above the direct gap, so the index there is the real part of a complex one, which we haven't tested and which can change fast with the wavelength. The mean index doesn't rise from 656 nm to 486, where it is 2.49 and 1.99, so it has no Abbe number.", "Sunlight (AM1.5G) offers 17.4 mA/cm² above the band gap of 1.88 eV, of which a film 500 nm thick on a mirror, with no reflection at its front, absorbs 15.8 by direct transitions. With only the radiative loss of a perfect absorber with that gap, a film's efficiency would be 22.9%. That is as uncertain as the absorption near the edge.", "The shift exceeds the gap that it corrects, so the strength of the absorption near the edge is uncertain. Where that absorption is strong, the index is uncertain too, even at long wavelengths. In a magnet one shift for all transitions is crude, and those within an ion's own shell, which colour many such crystals, are missing.", "The remaining notes are on the crystal's structure and ground state.", "The crystal's relaxation began in space group R-3m with 8 atoms in the primitive cell, and didn't keep that symmetry."]}, "run_times": {"this_property": ["HSE06 single point with band energies (8 atoms, 75 k-points, bands at 8 k-points, spin-polarised): 49 s on 16 vCPUs (Intel Xeon).", "r²SCAN+U single point with independent-particle optics (8 atoms, 392 k-points, 196-point k-mesh for the optics, 64 bands, k·p interpolation between the k-points, spin-polarised): 35 s on 16 vCPUs (Intel Xeon).", "r²SCAN+U single point with independent-particle optics (8 atoms, 392 k-points, 1 k-point for the optics, 15 empty bands, spin-polarised): 63 s on 16 vCPUs (Intel Xeon).", "Together these used 39 vCPU-minutes."]}}